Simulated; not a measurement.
{"step": "Mo((CH3)3CN)2(N(CH3)2)2* → Mo((CH3)3CN)2(CH3NCH2)(N(CH3)2)* + H*", "covered_by": "Si*, 25 in the cell, or 14.3 a nm²", "face": "Mo(110)", "about": "Part of a network of reactions for the thermal atomic layer deposition of Mo on itself. The slab was cut from the crystal at rev-vdW-DF2's lattice (a = 3.149 Å), and is 6.7 Å thick, with its lowest 50% of atoms held. In rev-vdW-DF2's tests of this slab with Cl, CO and an adatom, a finer k-mesh than the energies' moved an energy of adsorption by up to 0.03 eV (1.5%), a wider cell (where the site was the same) by 0.02 eV (0.8%), and more held layers by 0.02 eV (0.9%), where the percentages are of those energies' mean size. ", "method": "Plane-wave PAW DFT in our DFT code. rev-vdW-DF2 made the structures and vibrations, from starts that learned potentials proposed, and r²SCAN+rVV10, optB88-vdW and RPBE are single points on those structures. optB88-vdW is close kin to rev-vdW-DF2, so their agreement shows little. RPBE has no dispersion, so it binds large fragments too weakly, to the slab and to each other. A star marks what is adsorbed. Energies are electronic, with no zero-point energy unless they say so. PET-MAD ran with D3 dispersion. The slab is Mo100, with its lowest 50 atoms held, in a cell of 1.75 nm² by 30 Å, with a dipole correction. Its k-mesh is 2×2 shifted for structures and 3×3 for energies, which are extrapolated from a Gaussian smearing of 0.2 eV. Each energy had a search for lower electronic states. rev-vdW-DF2's also tested for a magnet, and the other methods have spin only where it found one. In a bond or a structure the slab's atoms are marked (s) and the layer's (l), and z is from the slab's highest atom under the layer alone. Atoms count as bonded within 1.22 times the sum of their covalent radii plus 0.1 Å, and hollows of different stacking aren't told apart. Wavenumbers are with the slab held still, so by the reduced mass the stretch of a bond to one of its atoms is too low, by up to about half where that atom is much the lighter. The layer is held still too, so the stretch of a heavy atom's bond to one of its light atoms can be several times too low. The layer serves as the surface. Its atoms stay near their places in the lowest arrangement found in which all touch the slab, and none of the slab's moves by over about 1.8 Å. Each energy is taken against that layer alone. Whatever the equation names is added to the whole layer. Whether such a layer would form, or last at a process's temperature, isn't tested here. Each reactant and product is at its lowest found, in a cell of its own with the whole layer.", "the_layer_alone_in_rev-vdW-DF2": {"copies_by_their_bonds": {"Si to 3 Mo": 17, "Si to 4 Mo": 5, "Si to 2 Mo": 3}, "contacts_of_bonding_length_between_copies": {"Si–Si": 42}}, "search": "The learned potential PET-MAD began 18 scans and 40 guesses with the bonds half made, and refined the lowest. DFT tried 2 of its lowest paths, and a lower one may exist. Moves between sites are taken to be faster than the step.", "known_errors": ["Against 15 barriers of small molecules on Ru, Rh, Ir and NiAl, derived from measurements (three are those of functionals that match molecular beams, one of them RPBE), the mean absolute error was 0.41 eV (46% of the mean size) in rev-vdW-DF2, 0.50 (55%) in r²SCAN+rVV10, 0.35 (39%) in optB88-vdW and 0.16 (18%) in RPBE. On average rev-vdW-DF2 put the 7 from the gas 0.56 eV (77%) too low, the 5 splittings on the surface 0.29 eV (31%) too low and the 3 recombinations 0.28 eV (22%) too high. In rev-vdW-DF2, 29 differences between them of over 0.2 eV (0.87 on average) were 58% off, and 86% had the right sign. So rev-vdW-DF2 missed our pass mark (0.2 eV and 25%, with differences under 50% off and 85% right in sign). RPBE met it. Trends between faces are barely tested. No measured case had a halogen, a precursor or a large ligand, or was on Mo or a silicide.", "In all 26 whole reactions that were checked against tabulated enthalpies (of metal halides, carbonyls and RuO₄), all four methods put the way from the gaseous precursor to the film too far uphill, by a mean 1.6 to 1.9 eV a molecule (47% to 57% of the mean size). Their spread doesn't show this error, and how it's shared among the steps is unknown.", "That check is of clean faces. Among spectators only two values were checked, water's binding among O on Ru and CO's barrier to burning among O on Rh (with 0.44 of a layer, against the measured 0.5), and the mean absolute error was 0.18 eV (20% of the mean size) in rev-vdW-DF2, 0.33 (37%) in r²SCAN+rVV10, 0.18 (21%) in optB88-vdW and 0.27 (30%) in RPBE. These are too few for a pass.", "A lower arrangement may exist. A fragment that is no step's reactant has seldom had such a start.", "Of 161 random states and tops on covered faces, a search twice as long from another seed found one lower by over 0.1 eV for 29 (18%), by 1.12 eV at most, and only a higher one for 25. It found one for 1 of the 2 that had none.", "In 14 random cases with no spin in the narrower cells, VASP's r²SCAN+rVV10 gave the saddles' heights over their two ends within 0.008 eV of this program's on average (1.0% of their mean size), and 0.04 eV at worst."], "outcome": "The top is a saddle that was converged on DFT's forces, with a negative curvature along its mode. DFT relaxations from its two sides gave the structures before and after it. Those could stop at 0.05 eV/Å, so either may be a shelf and no true minimum.", "top_above_the_reactants_eV": {"covered": {"rev-vdW-DF2": 1.7, "r²SCAN+rVV10": 1.79, "optB88-vdW": 1.83, "RPBE": 1.87, "range": "0.17 eV, 9% of their mean size (0.13 eV without RPBE)"}, "clean": {"rev-vdW-DF2": 0.42, "r²SCAN+rVV10": 0.45, "optB88-vdW": 0.49, "RPBE": 0.48}}, "top_above_the_free_molecule_eV": {"covered": {"rev-vdW-DF2": -0.43, "r²SCAN+rVV10": -0.7, "optB88-vdW": -0.37, "RPBE": 2.59, "range": "3.29 eV, 322% of their mean size (0.33 eV without RPBE)", "signs": "differ, but only by RPBE's"}, "clean": {"rev-vdW-DF2": -4.26, "r²SCAN+rVV10": -4.83, "optB88-vdW": -4.19, "RPBE": 0.05}}, "top_above_the_products_eV": {"covered": {"rev-vdW-DF2": 2.07, "r²SCAN+rVV10": 2.31, "optB88-vdW": 2.2, "RPBE": 1.58, "range": "0.73 eV, 36% of their mean size (0.24 eV without RPBE)"}, "clean": {"rev-vdW-DF2": 1.32, "r²SCAN+rVV10": 1.41, "optB88-vdW": 1.35, "RPBE": 1.6}}, "reaction_energy_eV": {"covered": {"rev-vdW-DF2": -0.36, "r²SCAN+rVV10": -0.52, "optB88-vdW": -0.38, "RPBE": 0.29, "range": "0.81 eV, 209% of their mean size (0.16 eV without RPBE)", "signs": "differ, but only by RPBE's"}, "clean": {"rev-vdW-DF2": -0.9, "r²SCAN+rVV10": -0.96, "optB88-vdW": -0.86, "RPBE": -1.12}}, "rise_of_the_top_from_the_clean_face_eV": {"rev-vdW-DF2": 3.84, "r²SCAN+rVV10": 4.12, "optB88-vdW": 3.83, "RPBE": 2.55, "range": "1.57 eV, 44% of their mean size (0.29 eV without RPBE)", "signs": "agree"}, "rates": {"about": "By transition-state theory, at kT/h over the highest in free energy of the top and the two sides, with no tunnelling, diffusion or count of equivalent paths. Where two fragments meet, a constant is per site, and is to be multiplied by both coverages. The adsorbate's atoms vibrate harmonically on a rigid slab, with imaginary modes and those under 50 cm⁻¹ raised to that, which understates the entropy of what is loosely bound. They leave out the layer's own vibrations and the entropy of its arrangements.", "°C": [200, 300, 400], "forward": {"rev-vdW-DF2_zero_point_change_to_the_top_eV": -0.21, "rev-vdW-DF2_prefactor_over_the_top_at_300_°C_per_s": "6.6e+12", "log10_rate_constant_per_s": {"rev-vdW-DF2": [-3.2, -0.3, 1.7], "r²SCAN+rVV10": [-4.1, -1.1, 1.0], "optB88-vdW": [-4.5, -1.4, 0.8], "RPBE": [-4.9, -1.8, 0.5], "range": [1.7, 1.5, 1.2], "range_without_RPBE": [1.3, 1.1, 0.9]}}, "backward": {"rev-vdW-DF2_zero_point_change_to_the_top_eV": -0.13, "rev-vdW-DF2_prefactor_over_the_top_at_300_°C_per_s": "5.5e+14", "log10_rate_constant_per_s": {"rev-vdW-DF2": [-6.1, -2.3, 0.3], "r²SCAN+rVV10": [-8.6, -4.4, -1.5], "optB88-vdW": [-7.5, -3.5, -0.7], "RPBE": [-0.8, 2.0, 4.0], "range": [7.8, 6.4, 5.5], "range_without_RPBE": [2.5, 2.1, 1.8]}}, "from_the_gas": {"about": "Of an ideal gas that is trapped at every collision, and then either leaves or takes this step, on 15 sites a nm².", "collisions_per_site_and_s_at_10_Pa": [4500.0, 4100.0, 3700.0], "log10_chance_per_collision": {"rev-vdW-DF2": [-5.0, -5.8, -6.4], "r²SCAN+rVV10": [-2.1, -3.4, -4.3], "optB88-vdW": [-5.7, -6.4, -6.8], "RPBE": [-37.2, -32.4, -29.0], "range": [35.1, 29.0, 24.7], "range_without_RPBE": [3.6, 3.0, 2.5]}}}, "in_rev-vdW-DF2": {"apart": {"Mo((CH3)3CN)2(N(CH3)2)2*": "Mo to 2 Si; N to 1 Si (×2)", "Mo((CH3)3CN)2(CH3NCH2)(N(CH3)2)*": "Mo to 3 Si; C to 1 Si; N to 1 Si (×3)", "H*": "H to 1 Si"}, "along_the_path": {"before": {"eV_against_the_top_on_the_structures_mesh": -1.7, "parting_C44–H45_Å": 1.1, "bonded": "Mo to 2 Si; N to 1 Si (×2)"}, "top": {"eV_against_the_top_on_the_structures_mesh": 0.0, "parting_C44–H45_Å": 1.54, "bonded": "Mo to 2 Si; N to 1 Si (×2); C to 1 Si; H to 1 Si"}, "after": {"eV_against_the_top_on_the_structures_mesh": -1.52, "parting_C44–H45_Å": 2.91, "bonded": "Mo to 2 Si; N to 1 Si (×2); C to 1 Si; H to 3 Mo"}}, "at_the_top": {"bonds_to_the_slab_Å": {"Mo1–Si(l)": [2.79, 2.83], "N34–Si(l)": [1.93], "N43–Si(l)": [1.93], "C44–Si(l)": [2.22], "H45–Si(l)": [1.69]}, "own_bonds_Å": {"C2–C6": 1.54, "C6–C7": 1.54, "C6–C11": 1.54, "Mo1–N15": 1.77, "C6–N15": 1.45, "C16–C20": 1.54, "C20–C21": 1.54, "C20–C25": 1.54, "Mo1–N29": 1.77, "C20–N29": 1.45, "Mo1–N34": 2.3, "C30–N34": 1.49, "N34–C35": 1.49, "Mo1–N43": 2.3, "C39–N43": 1.5, "N43–C44": 1.48}, "bader_charge_e": -0.91, "bader_charges_e": {"Mo1": 1.91, "C2": 0.02, "C6": 0.39, "C7": 0.03, "C11": 0.03, "N15": -1.01, "C16": 0.02, "C20": 0.39, "C21": 0.02, "C25": 0.03, "N29": -1.0, "C30": 0.27, "N34": -1.29, "C35": 0.28, "C39": 0.27, "N43": -1.28, "C44": -0.05}, "work_function_eV": {"the_layer_alone": 4.99, "with_it": 3.62}, "wavenumbers_cm-1": "1322i 36 43 47 55 64 70 74 104 110 119 134 173 185 192 200 209 220 220 232 234 254 256 263 270 273 278 291 292 293 306 309 317 334 344 350 355 364 370 436 447 463 490 524 536 541 554 567 583 621 782 783 814 873 876 891 893 895 898 928 931 970 986 1001 1004 1006 1007 1072 1084 1090 1095 1106 1111 1134 1154 1169 1178 1180 1182 1182 1186 1192 1202 1335 1335 1335 1341 1348 1366 1371 1373 1387 1398 1410 1415 1416 1421 1422 1424 1425 1428 1431 1433 1436 1438 1440 1445 1446 1447 1450 1461 1465 2889 2899 2917 2917 2938 2938 2940 2944 2947 2949 2980 2985 2992 3005 3008 3009 3012 3014 3015 3016 3019 3024 3025 3027 3032 3032 3035 3049 3066", "structure_Å": "Mo1 0.00 0.00 4.35; C2 3.59 0.92 6.03; H3 4.29 1.20 6.84; H4 3.92 -0.03 5.60; H5 3.65 1.69 5.24; C6 2.16 0.82 6.59; C7 2.09 -0.25 7.69; H8 1.06 -0.33 8.08; H9 2.40 -1.24 7.32; H10 2.76 0.02 8.52; C11 1.73 2.17 7.18; H12 1.78 2.97 6.44; H13 2.41 2.43 8.01; H14 0.70 2.11 7.58; N15 1.25 0.46 5.52; C16 -3.08 -2.06 6.04; H17 -2.31 -2.80 6.30; H18 -3.93 -2.19 6.73; H19 -3.42 -2.24 5.02; C20 -2.53 -0.62 6.19; C21 -3.69 0.36 5.94; H22 -4.53 0.11 6.60; H23 -3.39 1.40 6.15; H24 -4.04 0.30 4.89; C25 -1.96 -0.41 7.60; H26 -2.74 -0.55 8.36; H27 -1.15 -1.14 7.79; H28 -1.54 0.60 7.70; N29 -1.50 -0.39 5.20; C30 2.26 -2.22 4.36; H31 2.40 -2.07 5.44; H32 2.83 -1.44 3.83; H33 2.65 -3.22 4.09; N34 0.82 -2.12 4.02; C35 0.12 -3.09 4.92; H36 0.21 -2.74 5.96; H37 -0.94 -3.16 4.65; H38 0.58 -4.09 4.83; C39 -1.16 2.85 4.88; H40 -1.24 3.94 4.69; H41 -0.66 2.69 5.84; H42 -2.17 2.42 4.91; N43 -0.39 2.20 3.78; C44 0.90 2.91 3.63; H45 0.80 3.21 2.12; H46 1.64 2.47 4.31; H47 0.79 3.98 3.85; Si(l) -1.26 -0.16 1.87; Si(l) 1.41 0.15 1.91; Si(l) 0.44 -2.57 2.18; Si(l) -1.37 2.33 2.13; Si(l) 2.43 2.79 2.03"}}, "notes": ["Some of the clean face's values are from a cell of another width.", "In RPBE the reactant lies above the free molecule at this structure, so barriers and rates from that state mean little there."], "doubts": ["Some of these results are doubtful; see the notes after them."], "notes_on_the_results": {"doubts": ["In rev-vdW-DF2 1 of 4 starts of Mo((CH3)3CN)2(N(CH3)2)2* didn't stay as they were. The lowest of those left the surface or changed its bonds, 0.07 eV above the given state.", "Mo((CH3)3CN)2(CH3NCH2)(N(CH3)2)* moves an atom of the slab or the layer by 1.46 Å, so it doesn't simply lie on the face as that was cut.", "In rev-vdW-DF2 1 of 2 starts of Mo((CH3)3CN)2(CH3NCH2)(N(CH3)2)* didn't stay as they were. The lowest of those moved an atom of the surface by 1.7 Å, 0.20 eV above the given state.", "H* moves distant atoms of the slab or the layer by up to 1.19 Å, so its energy may include a change of the face itself."]}, "run_times": ["a search for a fragment's layers with the learned potential PET-MAD (137 atoms): 3,176 s on 16 vCPUs (AMD EPYC).", "anneals by molecular dynamics, and relaxations with a learned potential, and not DFT, 3 runs (125 to 130 atoms): 106 to 159 s each on one shared H100.", "relaxations with a learned potential, and not DFT, 3 runs (125 to 130 atoms): 2 to 4 s each on one shared H100.", "rev-vdW-DF2 relaxation of a slab in our DFT code, 17 runs (125 to 130 atoms): 150 to 673 s each on 16 vCPUs (AMD EPYC, Intel Xeon).", "rev-vdW-DF2 single point on a slab in our DFT code, with a search for lower electronic states, 2 runs (125 atoms): 66 to 1,086 s each on 16 vCPUs (AMD EPYC, Intel Xeon).", "a search for a fragment's poses with the learned potential PET-MAD (172 atoms): 3,146 s on 16 vCPUs (AMD EPYC).", "a search for a step's saddles with the learned potential PET-MAD (172 atoms): 3,554 s on 16 vCPUs (Intel Xeon).", "rev-vdW-DF2 search for a saddle and its ends in our DFT code, with the learned potential PET-MAD choosing the steps, 2 runs (172 atoms): 6,023 to 21,275 s each on 16 vCPUs (AMD EPYC, Intel Xeon).", "a run of our DFT code that needed more memory, 2 runs (125 to 172 atoms): 204 to 472 s each on 16 vCPUs (AMD EPYC).", "rev-vdW-DF2 single point on a slab in our DFT code, with a search for lower electronic states, 2 runs (125 to 172 atoms): 321 to 404 s each on 32 vCPUs (AMD EPYC, Intel Xeon).", "r²SCAN+rVV10 single point on a slab in our DFT code, with a search for lower electronic states, 2 runs (125 to 172 atoms): 730 to 1,290 s each on 16 vCPUs (Intel Xeon).", "optB88-vdW single point on a slab in our DFT code, with a search for lower electronic states, 2 runs (125 to 172 atoms): 114 to 169 s each on 16 vCPUs (AMD EPYC).", "RPBE single point on a slab in our DFT code, with a search for lower electronic states, 2 runs (125 to 172 atoms): 94 to 196 s each on 16 vCPUs (AMD EPYC).", "rev-vdW-DF2 relaxation of a held top in our DFT code, with the learned potential PET-MAD choosing the steps (172 atoms): 634 s on 16 vCPUs (Intel Xeon).", "rev-vdW-DF2 force constants of an adsorbate by finite differences in our DFT code, 8 runs (172 atoms): 2,066 to 4,619 s each on 16 vCPUs (AMD EPYC, Intel Xeon)."]}